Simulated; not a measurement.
{"formula": "Y4ScAl5", "space_group": "P4/mmm", "property": "orbital make-up of the electronic states", "method": {"name": "r²SCAN, with Löwdin's projections of the states", "program": "our DFT code", "known_error": "In our tests on 61 crystals, our DFT code and VASP agreed within 0.05 eV on a centre and 1 point on a share nine times in ten, but another choice of orbitals often changes a share by 10 to 60% of itself, and typically moves a centre by 0.1 eV, or by 0.3 for an early metal's d and 0.7 for a metal's p."}, "notes": ["Our DFT code projects the states on free atoms' orbitals, made orthogonal by Löwdin's method, and our own script averages over energy, so counts and shares are approximate.", "A shell's centre is the mean energy of the middle 80% of its filled states, over all its element's atoms, and its marks are the means around their 10% and 90% points. Its count includes its share of the bonds, so a formally empty shell has one too.", "Energies are from the Fermi level, and states are counted down to −17 eV. A shell may have gaps between its marks, so its centre is a mean and needn't be a level. Weight in a distant band can pull a mark far out, and the centre too.", "Densities of states are of both spins, and are converged to about 5%, except beside narrow peaks and in dips. Those at the Fermi level are averaged over about 0.1 eV, so beside a steep edge they take in its tail.", "The rest of the states lies in shells that aren't named, such as most elements' outer s, or in no orbital, as between the atoms. Most metals' empty p shells aren't projected on, so their neighbours' counts and shares take in part of that weight.", "The d shells of Y and Sc are wide enough to take in part of the neighbours' states, so their weight in the filled states and at the Fermi level can be too high."], "structure": {"cell": {"a": 3.543, "c": 17.933}, "sites": [["Y", "2g", 0, 0, 0.1906], ["Y", "2g", 0, 0, 0.3966], ["Sc", "1a", 0, 0, 0], ["Al", "1d", 0.5, 0.5, 0.5], ["Al", "2h", 0.5, 0.5, 0.0853], ["Al", "2h", 0.5, 0.5, 0.2933]], "relaxed_in": "r²SCAN", "starting_structure": "a calculated one from the Alexandria database"}, "values": {"filled_shells": {"Y 4d": {"electrons_per_atom": 2.2, "centre_eV": -2.15, "lower_mark_eV": -5.2, "upper_mark_eV": -0.4}, "Sc 3d": {"electrons_per_atom": 1.9, "centre_eV": -1.91, "lower_mark_eV": -4.9, "upper_mark_eV": -0.4}, "Al 3p": {"electrons_per_atom": 2.2, "centre_eV": -2.38, "lower_mark_eV": -5.3, "upper_mark_eV": -0.9}}, "states_at_the_fermi_level_per_eV_per_atom": 0.34, "mean_states_per_eV_per_atom_in_ranges_from_the_fermi_level": {"−1.5 to 0 eV": 0.52, "−0.3 to 0 eV": 0.33, "0 to 0.3 eV": 0.39, "0 to 1.5 eV": 0.95}, "shares_at_the_fermi_level_percent": {"Y 4d": 50, "Al 3p": 20, "Sc 3d": 16, "the rest": 15}, "states_at_the_fermi_level_per_eV_per_atom_of_its_element": {"Y 4d": 0.42, "Sc 3d": 0.54, "Al 3p": 0.13}}, "ground_state": {"method": "r²SCAN", "program": "our DFT code", "energy_above_hull_meV_per_atom": 43, "magnetic_order": "none"}, "notes_on_the_results": {"notes": ["Within 1.5 eV of the Fermi level the density of states, per eV and atom and averaged over about 0.1 eV, is highest (1.44) at +0.85 eV. Within 1.5 eV of the Fermi level it is lowest (0.32) at −0.20 eV."]}, "run_times": {"this_property": ["Our DFT code, r²SCAN single point with density of states (10 atoms, 300 k-points, 1,444-point k-mesh for the density of states): 12 s on 16 vCPUs (AMD EPYC)."]}}